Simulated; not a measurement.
{"formula": "Mo3Ga", "space_group": "Pm-3n", "property": "relaxed structure and ground state", "method": {"name": "r²SCAN", "program": "dft", "in_general": "The crystal is relaxed with density functional theory in a plane-wave PAW code, using r²SCAN, a meta-GGA functional, with spin. DFT starts from a learned potential's guess (PET-MAD or PET-OMat) where that lies near the starting structure, and from the starting structure too where the guess goes far. A few collinear magnetic orders are tried wherever a moment survives, and the relaxation keeps the starting symmetry unless such an order lowers it. All this is at 0 K, for perfectly ordered crystals, without zero-point energy, spin–orbit coupling, a Hubbard U or long-range dispersion forces."}, "structure": {"cell": {"a": 4.939}, "sites": [["Mo", "6c", 0.25, 0, 0.5], ["Ga", "2a", 0, 0, 0]], "relaxed_in": "r²SCAN", "starting_structure": "a measured one from the Crystallography Open Database", "before_relaxation": {"space_group": "Pm-3n", "cell": {"a": 4.945}, "sites": [["Mo", "6c", 0.25, 0, 0.5], ["Ga", "2a", 0, 0, 0]]}}, "values": {"volume_Å3_per_atom": 15.06, "density_g_per_cm3": 9.86, "formation_energy_eV_per_atom": -0.187, "cohesive_energy_eV_per_atom": 5.12, "band_gap_eV": 0.0, "magnetic_order": "none"}, "measured": ["Measured at 300 K: a = 4.945 Å (Routledge et al., Chemistry of Materials, 2021; COD 4003990). The relaxed volume is 0.4% smaller."], "notes_on_the_results": {"notes": ["Relaxed Mo₃Ga: space group Pm-3n, 8 atoms in the primitive cell, 15.06 Å³ per atom, 9.86 g/cm³", "Neighbours: Mo has 10 Mo (2 at 2.47 and 8 at 3.02 Å) and 4 Ga at 2.76 Å. Ga has 12 Mo at 2.76 Å [icosahedron].", "Formation energy: −0.187 eV per atom, from bcc Mo (space group Im-3m) and α-Ga (space group Cmce).", "Magnetism: no moments. No lower state came from starting with parallel spins.", "Band gap (r²SCAN): none, so it is a metal. The density of states at the Fermi level, averaged over about 0.1 eV, is 0.44 per eV per atom."]}, "run_times": {"this_calculation": ["r²SCAN single point, 5 runs (8 atoms): from 4 s (5×5×5 k-mesh, spin-polarised) to 5 s (256 k-points, spin-polarised, light settings) on 4 vCPUs (AMD EPYC), summing to 23 s.", "r²SCAN relaxation (8 atoms, 500 k-points, 4 steps): 5 s on 4 vCPUs (AMD EPYC).", "r²SCAN single point with band energies (8 atoms, 500 k-points, bands at 100 k-points): 8 s on 4 vCPUs (AMD EPYC).", "Together these used 2.4 vCPU-minutes."]}}